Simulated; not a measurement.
{"formula": "La15FeGe9", "space_group": "P6_3mc", "property": "relaxed structure and formation energy", "method": {"name": "r²SCAN", "program": "dft", "known_error": "On alloys and other crystals with few anions or none in our tests, it missed measured formation enthalpies by 0.05 eV per atom and volumes by 1.5% on average. Its competing phases and elements may have used any of our builds. Put on one zero, their energies agreed within 0.13 meV per atom in nine of ten, but about one magnetic run in fifty ended in another state."}, "notes": ["The hull is built from a list of measured and predicted phases of these elements, in the same method. Most of those were relaxed by a learned potential and then loosely by DFT, which in a few left the potential's cell as it was.", "In our tests the cohesive energies of 22 transition metals missed by 0.4 eV per atom on average, and a compound carries its elements' errors in proportion.", "The states at the Fermi level are averaged over about 0.1 eV.", "A label such as La1 counts that element's sites, in the structure's order.", "The formation energy is relative to double hcp La, ferromagnetic bcc Fe and diamond Ge.", "r²SCAN puts the magnetic metals Cr, Fe and Co too low in energy beside many of their compounds, so one that has been made can seem unstable, most of all where that element is among its competing phases. In our tests, the formation energies of CoSb, Co₂P, Zr₂Co, HfCo₂, FeGe, FeSi and Cr₃Si lay about 0.1 to 0.2 eV per atom above measured ones, but those of Pt's alloys with Cr or Fe (CrPt₃, FePt, FePt₃ and Fe₃Pt) lay about as far below."], "caution": "Some of these results are doubtful; see the notes after them.", "structure": {"cell": {"a": 15.388, "c": 7.276}, "sites": [["La", "6c", 0.0818, 0.9182, 0], ["La", "6c", 0.2537, 0.7463, 0.3962], ["La", "6c", 0.4142, 0.5858, 0.9543], ["La", "12d", 0.0221, 0.3454, 0.6992], ["Fe", "2b", "1/3", "2/3", 0.2649], ["Ge", "6c", 0.1322, 0.8678, 0.4242], ["Ge", "6c", 0.198, 0.802, -0.0089], ["Ge", "6c", 0.4698, 0.5302, 0.4437]], "relaxed_in": "r²SCAN", "before_relaxation": {"source": "a calculated one from the Materials Project", "space_group": "P6_3mc", "cell": {"a": 15.606, "c": 7.06}, "sites": [["La", "6c", 0.0824, 0.9176, 0], ["La", "6c", 0.2518, 0.7482, 0.4374], ["La", "6c", 0.4149, 0.5851, 0.9811], ["La", "12d", 0.0198, 0.3441, 0.7214], ["Fe", "2b", "1/3", "2/3", 0.206], ["Ge", "6c", 0.1312, 0.8688, 0.4428], ["Ge", "6c", 0.198, 0.802, 0.0092], ["Ge", "6c", 0.4676, 0.5324, 0.4596]]}}, "values": {"formation_energy_eV_per_atom": -0.731, "energy_above_hull_meV_per_atom": 92, "cohesive_energy_eV_per_atom": 4.67, "band_gap_eV": 0.0, "states_at_fermi_level_per_eV_per_atom": 0.66, "unenhanced_sommerfeld_coefficient_mJ_per_K2_per_mol_of_atoms": 1.55, "density_g_per_cm3": 6.22, "volume_Å3_per_atom": 29.84, "magnetic_order": "ferromagnetic", "kind_of_order_is_decided_in_this_method": true, "net_moment_μB_per_formula_unit": 1.3, "dimensions_of_bonding": 3, "is_polar": true, "nearest_neighbours_Å": {"La–Fe": 2.33, "La–Ge": 3.09}, "neighbours": {"La1": "4 Ge (1 at 3.10, 2 at 3.13 and 1 at 3.37 Å) and 6 La (2 at 3.78, 2 at 3.82 and 2 at 4.00 Å)", "La2": "1 Fe at 2.33 Å, 4 Ge (2 at 3.18, 1 at 3.24 and 1 at 3.30 Å) and 8 La (2 at 3.68, 4 at 3.86 and 2 at 4.01 Å)", "La3": "5 Ge (3 at 3.09 to 3.15 and 2 at 3.86 to 4.00 Å), 1 Fe at 3.12 Å and 6 La (4 at 3.73 and 2 at 3.86 Å)", "La4": "6 Ge at 3.20 to 3.36 Å and 8 La at 3.69 to 4.04 Å", "Fe": "6 La (3 at 2.33 and 3 at 3.12 Å) [octahedron, uneven bonds, angles 73 to 104°]", "Ge1": "8 La at 3.13 to 3.37 Å", "Ge2": "8 La at 3.10 to 3.35 Å", "Ge3": "9 La (7 at 3.09 to 3.30 and 2 at 3.86 to 4.00 Å), 1 Fe at 3.86 Å and 2 Ge at 3.98 Å"}, "shortest_distances_of_other_pairs_Å": {"Ge–Ge": 3.61}, "lowest_mixture_of_other_formulas": [{"formula": "La4Ge3", "space_group": "I-43d", "share_of_atoms": 0.56, "formation_energy_eV_per_atom": -0.974, "structure_is_by_analogy": true}, {"formula": "La7Ge3", "space_group": "P6_3mc", "share_of_atoms": 0.4, "formation_energy_eV_per_atom": -0.696, "structure_is_from": "Alexandria"}, {"formula": "Fe", "share_of_atoms": 0.04}], "energy_above_that_mixture_meV_per_atom": 92}, "notes_on_the_results": {"notes": ["DFT reaches this structure both by itself and after a learned potential has taken the relaxation's first steps. No distortion of lower symmetry was looked for, except any that an order of spins or orbitals brings, so the crystal may be unstable against one.", "The crystal's relaxation moved far from the starting structure.", "DFT often gives a metal weak moments that the real one lacks, so this one's may not be real."]}, "run_times": {"relaxation_and_ground_state": ["The learned potential PET-OMat, first guess at the structure, which DFT may not use (50 atoms): 9 s on 4 vCPUs (AMD EPYC).", "r²SCAN single point, 11 runs: from 50 s (50 atoms, 54 k-points, light settings) to 12 min (100 atoms, 3×3×3 k-mesh, spin-polarised, light settings) on 16 vCPUs (AMD EPYC), summing to 43 min.", "r²SCAN single point (100 atoms, 40 k-points, spin-polarised, light settings): 11 min on 32 vCPUs (AMD EPYC).", "r²SCAN relaxation, 7 runs (50 atoms): from 2.4 min (16 k-points, spin-polarised, 6 steps) to 57 min (54 k-points, spin-polarised, 21 steps) on 16 vCPUs (AMD EPYC), summing to 3.6 h.", "r²SCAN single point with band energies (50 atoms, 112 k-points, bands at 49 k-points, spin-polarised): 13 min on 16 vCPUs (AMD EPYC).", "Together these used 79 vCPU-hours."]}}